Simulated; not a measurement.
{"material": "P-6m2 WC(11-20) on Fd-3m YNi₂(111)", "family": "joints between two conductors", "design": {"substrate": "YNi2", "film": "WC", "fit": 1}, "method": "One abrupt interface between two stoichiometric slabs in vacuum, at 0 K, with the film strained to the substrate. Indices are on the axes of each space group's standard setting. Each crystal was relaxed beforehand in r²SCAN+rVV10 in VASP. The learned potential PET-MAD ranked its faces and endings, and with D3 chose the arrangement, and but for magnetic metals and some other magnets set the film's thinning and inner displacements and each slab's far face, which DFT holds as they are. r²SCAN+rVV10 in our DFT code (PAW, 480 eV, dipole correction) relaxed up to 6 Å on each side of the interface, and the same atoms of each slab alone, for up to three pairs of endings. The values are those of the pair with the highest work of separation less the cost of its two cuts, which is the potential's less what the bare slabs gain in DFT.", "check_against_measurements": {"summary": "The works were compared with published values for 30 pairs. The 6 pairs of solid elements, whose values rest on estimated surface energies, were 0.27 J/m² off (root mean square), but the 24 of a metal on a carbide, nitride or boride, mostly measured as liquid drops and then raised by 28% (the median by which the solid metals' calculated surface energies exceed their liquids' measured surface tensions), were 1.3 J/m² too high on average, and their differences hardly beat predicting none (1.15 against 1.26 J/m²). The work functions of 41 faces, nearly all of elements, were 0.31 eV off, and 0.11 eV too low on average. Works between other compounds, and the distance, are unchecked. About a fifth of the library was added after this comparison: most of its magnets, ordered alloys and semimetals, every crystal of over 24 atoms, and those with Pr, Nd or a noble gas.", "properties": {"work of separation": {"bar": "missed, with an error in a change of 1.18 J/m², against a bar of 0.45 and 1.44 for predicting no change", "least_change_taken_as_resolved": "1.45 J/m²"}, "contact potential": {"bar": "missed, with an error in a change of 0.41 eV, against a bar of 0.30 and 0.82 for predicting no change", "least_change_taken_as_resolved": "0.45 eV"}}}, "warnings": ["Nothing tests how far the two crystals would react in time, or whether this interface could be grown. Other faces, endings or oxygen contents can give very different values."], "caution": "Some of these results are doubtful; see the notes after them.", "substrate": {"formula": "YNi2", "space_group": "Fd-3m", "lattice_lengths_A": [7.101, 7.101, 7.101], "face": "(111)", "cells_in_the_ending": 1, "outer_planes_before_relaxing": "Ni, Y at 0.5 Å, Ni₃ at 2.0 Å", "on_the_relaxed_bare_face": "each element's outermost atom lies at a depth of 0.0 Å for Y and 0.3 Å for Ni", "bare_work_function_eV": 3.11}, "film": {"formula": "WC", "space_group": "P-6m2", "lattice_lengths_A": [2.905, 2.905, 2.833], "face": "(11-20)", "cells_in_the_ending": 1, "outer_planes_before_relaxing": "WC, WC at 1.5 Å, WC at 2.9 Å", "on_the_relaxed_bare_face": "each element's outermost atom lies at a depth of 0.0 Å for W and 0.0 Å for C", "note": "The lattice lengths are the unstrained crystal's, and the bare levels the strained film's.", "bare_work_function_eV": 4.74}, "fit": "3 cells of WC(11-20) on 2 of YNi₂(111), with [1-100] along [10-1], in 43.7 Å² and 84 atoms; the film is strained by +2.3% and −0.2% in the plane and −0.6% along its normal", "values": {"work_of_separation_J_per_m2": 3.98, "shortest_distance_across_A": 2.21, "contact_potential_eV": 1.63}, "standard_errors": {}, "definitions": {"work_of_separation_J_per_m2": "The energy to part the interface into two relaxed slabs, with the film still strained.", "shortest_distance_across_A": "The shortest distance between an atom of the substrate and one of the film.", "contact_potential_eV": "The film's work function less the substrate's, on the bare faces that join."}, "search": ["the learned potential PET-MAD, with D3's dispersion, relaxed 30 placings of 3 pairs of endings, and has a work of separation of 4.19 J/m² for this one", "YNi₂ ends, before relaxing and in one cell of its face, in Ni, Y at 0.5 Å, Ni₃ at 2.0 Å", "WC ends, before relaxing and in one cell of its face, in WC, WC at 1.5 Å, WC at 2.9 Å"], "other_endings": ["in the same DFT with YNi₂ ending in Y, Ni at 0.5 Å, Y at 1.0 Å, Ni₃ at 2.6 Å, which ranks 0.32 J/m² behind: contact potential +1.47 eV and work of separation 3.67 J/m², with a bare work function of 3.28 eV for YNi₂ and C–Ni nearest across (its joined cell's furthest atom, of Ni, moved 1.27 Å; less sure, for a rearranged joined cell and the start of a reaction or of mixing)", "in the same DFT with YNi₂ ending in Y, Ni₃ at 1.5 Å, which ranks 1.16 J/m² behind: contact potential +2.04 eV and work of separation 2.79 J/m², with a bare work function of 2.70 eV for YNi₂ and C–Y nearest across (its joined cell's furthest atom, of Y, moved 1.18 Å)"], "bonding": "shortest distance across 2.21 Å (C–Ni, the film's atom first); contacts within 1.17 times their covalent radii and 0.7 Å of both atoms' shortest: C–Ni 4.6 per nm² at 2.21 Å, C–Y 6.9 per nm² at 2.35–2.62 Å, W–Ni 9.2 per nm² at 2.45–2.61 Å, W–Y 4.6 per nm² at 2.87–3.10 Å", "structure": {"cell_A": [[5.021, 0.0, 0.0], [0.0, 8.697, 0.0], [0.0, 0.0, 38.4]], "symbols": "Y Ni Ni Ni Y Ni Y Ni Ni Ni Y Ni Y Ni Ni Ni Y Ni Y Ni Ni Ni Y Ni Y Ni Ni Ni Y Ni Y Ni Ni Ni Y Ni W C W C W C W C W C W C W C W C W C W C W C W C W C W C W C W C W C W C W C W C W C W C W C W C", "substrate_atoms": 36, "positions_from_the_learned_potential_A": [[0.01, 2.9, 7.58], [3.76, 0.72, 9.09], [1.25, 0.72, 9.09], [2.51, 2.9, 9.09], [0.0, 2.9, 10.62], [2.51, 1.45, 11.11], [5.02, 8.69, 11.62], [1.26, 2.17, 13.15], [3.77, 2.17, 13.15], [2.51, 0.0, 13.15], [5.0, 8.68, 14.7], [0.02, 2.88, 15.24], [2.48, 1.49, 15.81], [3.76, 3.57, 17.26], [1.21, 3.65, 17.45], [4.99, 1.43, 17.32], [2.58, 1.61, 19.05], [4.72, 5.12, 18.9], [2.52, 7.25, 7.58], [1.25, 5.07, 9.09], [3.76, 5.07, 9.09], [0.0, 7.24, 9.09], [2.51, 7.25, 10.62], [0.0, 5.8, 11.11], [2.51, 4.35, 11.62], [3.77, 6.52, 13.15], [1.26, 6.52, 13.15], [0.0, 4.35, 13.15], [2.55, 4.34, 14.66], [2.49, 7.27, 15.09], [0.09, 5.77, 16.06], [1.27, 8.04, 17.11], [3.68, 8.01, 17.04], [2.65, 5.7, 16.9], [2.35, 6.46, 19.2], [4.89, 8.14, 18.99], [2.68, 3.74, 30.82], [1.24, 5.19, 30.81], [0.28, 3.74, 29.55], [3.64, 5.19, 29.52], [2.8, 3.74, 28.05], [1.11, 5.19, 28.06], [0.27, 3.74, 26.62], [3.62, 5.19, 26.62], [2.78, 3.74, 25.16], [1.11, 5.19, 25.17], [0.28, 3.74, 23.72], [3.61, 5.19, 23.72], [2.78, 3.74, 22.22], [1.11, 5.17, 22.26], [0.21, 3.72, 20.86], [3.7, 5.16, 20.87], [2.68, 6.64, 30.82], [1.24, 8.09, 30.81], [0.28, 6.64, 29.55], [3.64, 8.09, 29.52], [2.8, 6.64, 28.05], [1.11, 8.09, 28.06], [0.27, 6.64, 26.62], [3.62, 8.09, 26.62], [2.78, 6.64, 25.16], [1.11, 8.09, 25.18], [0.27, 6.64, 23.74], [3.61, 8.09, 23.73], [2.76, 6.64, 22.25], [1.1, 8.09, 22.29], [0.13, 6.64, 20.97], [3.64, 8.12, 20.82], [2.68, 0.84, 30.82], [1.24, 2.29, 30.81], [0.28, 0.84, 29.55], [3.64, 2.29, 29.52], [2.8, 0.84, 28.05], [1.11, 2.29, 28.06], [0.27, 0.84, 26.62], [3.62, 2.29, 26.62], [2.78, 0.84, 25.17], [1.11, 2.29, 25.17], [0.28, 0.84, 23.74], [3.62, 2.29, 23.73], [2.78, 0.84, 22.25], [1.14, 2.29, 22.27], [0.2, 0.85, 20.95], [3.75, 2.29, 20.99]], "relaxed_positions_A": [[0.01, 2.9, 7.58], [3.76, 0.72, 9.09], [1.25, 0.72, 9.09], [2.51, 2.9, 9.09], [0.0, 2.9, 10.62], [2.51, 1.45, 11.11], [5.02, 8.69, 11.62], [1.26, 2.17, 13.15], [3.77, 2.17, 13.15], [2.51, 0.0, 13.15], [4.99, 8.7, 14.68], [0.0, 2.9, 15.26], [2.46, 1.5, 15.84], [3.75, 3.6, 17.24], [1.18, 3.68, 17.43], [5.0, 1.44, 17.34], [2.58, 1.68, 19.08], [4.76, 5.1, 18.92], [2.52, 7.25, 7.58], [1.25, 5.07, 9.09], [3.76, 5.07, 9.09], [0.0, 7.24, 9.09], [2.51, 7.25, 10.62], [0.0, 5.8, 11.11], [2.51, 4.35, 11.62], [3.77, 6.52, 13.15], [1.26, 6.52, 13.15], [0.0, 4.35, 13.15], [2.52, 4.35, 14.64], [2.46, 7.28, 15.09], [0.03, 5.79, 16.03], [1.25, 8.03, 17.11], [3.68, 8.03, 17.03], [2.57, 5.7, 16.89], [2.43, 6.5, 19.2], [4.88, 8.13, 18.98], [2.7, 3.71, 30.85], [1.26, 5.16, 30.83], [0.3, 3.71, 29.58], [3.66, 5.16, 29.54], [2.81, 3.71, 28.08], [1.13, 5.16, 28.08], [0.29, 3.71, 26.65], [3.64, 5.16, 26.64], [2.8, 3.71, 25.19], [1.13, 5.16, 25.2], [0.3, 3.71, 23.75], [3.63, 5.16, 23.74], [2.8, 3.71, 22.25], [1.13, 5.14, 22.3], [0.25, 3.69, 20.89], [3.74, 5.14, 20.88], [2.7, 6.61, 30.85], [1.26, 8.06, 30.83], [0.3, 6.61, 29.58], [3.66, 8.06, 29.54], [2.81, 6.61, 28.08], [1.13, 8.06, 28.08], [0.29, 6.61, 26.65], [3.64, 8.06, 26.64], [2.8, 6.61, 25.19], [1.13, 8.06, 25.21], [0.29, 6.61, 23.77], [3.63, 8.06, 23.75], [2.79, 6.61, 22.27], [1.12, 8.07, 22.33], [0.19, 6.62, 20.99], [3.7, 8.09, 20.85], [2.7, 0.81, 30.85], [1.26, 2.26, 30.83], [0.3, 0.81, 29.58], [3.66, 2.26, 29.54], [2.81, 0.81, 28.08], [1.13, 2.26, 28.08], [0.29, 0.81, 26.65], [3.64, 2.26, 26.64], [2.8, 0.81, 25.19], [1.13, 2.27, 25.2], [0.29, 0.82, 23.78], [3.64, 2.27, 23.75], [2.8, 0.81, 22.28], [1.16, 2.27, 22.32], [0.24, 0.83, 20.96], [3.79, 2.26, 21.01]], "largest_force_eV_per_A": 0.027}, "notes_on_the_results": {"warnings": ["The joined cell has rearranged, moving an atom of Ni in YNi₂ by 2.9 Å, and another search could end elsewhere.", "Alone, the slab of YNi₂ has rearranged, moving an atom of Ni by 3.2 Å. Its bare levels are that slab's, and the work is measured against it."]}, "run_times": ["structure search with the learned potential PET-MAD and D3 (84 atoms): 194 s on 16 vCPUs (AMD EPYC).", "r²SCAN+rVV10 relaxation of a slab in our DFT code, 7 runs (36 to 84 atoms): 72 to 466 s each on 16 vCPUs (Intel Xeon).", "r²SCAN+rVV10 single point of a slab in our DFT code, 7 runs (36 to 84 atoms): 66 to 245 s each on 16 vCPUs (AMD EPYC, Intel Xeon)."]}